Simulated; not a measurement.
{"formula": "CoGe2F6", "space_group": "C2/c", "property": "magnetic ground state among collinear orders", "method": {"name": "r²SCAN+U (U = 2.3 eV on Co)", "program": "dft", "known_error": "On oxides and halides with a U in our tests, it told rightly whether a magnet has a net moment or is an antiferromagnet in 158 of 184, missed measured ordered moments by 0.3 μB on average, and gave an order to 10 of 11 that really have none. Its competing phases and elements may have used one too. Put on one zero, their energies agreed within 0.13 meV per atom in nine of ten, but about one magnetic run in fifty ended in another state."}, "notes": ["The moments are spins alone, and a site's is that within a sphere whose radius is about 0.4 of its atom's shortest bond.", "A label such as F2 counts that element's sites, in the structure's order.", "In our tests on five chlorides and bromides, the gap in r²SCAN with a U was up to 1.5 eV too narrow. We have tested no fluoride, whose gap may be several eV too narrow."], "caution": "Some of these results are doubtful; see the notes after them.", "values": {"magnetic_order": "ferromagnetic", "kind_of_order_is_decided_in_this_method": false, "net_moment_μB_per_formula_unit": 3.0, "magnetisation_T": 0.26, "site_moments_μB": {"Co": 2.65, "F2": 0.05}, "list_of_orders": [{"order": "spins opposed in none of the Co–Co pairs at 3.15 Å, half at 6.12 Å and half at 7.16 Å", "energy_meV_per_magnetic_atom": 0.0}, {"order": "spins opposed in none of the Co–Co pairs at 3.15 Å, all at 6.12 Å and all at 7.16 Å", "energy_meV_per_magnetic_atom": 0.0}, {"order": "parallel spins", "energy_meV_per_magnetic_atom": 0}, {"order": "spins opposed in half of the Co–Co pairs at 3.15 Å, all at 6.12 Å and half at 7.16 Å", "energy_meV_per_magnetic_atom": 0.7}, {"order": "spins opposed in all of the Co–Co pairs at 3.15 Å, all at 6.12 Å and none at 7.16 Å", "energy_meV_per_magnetic_atom": 1.4}]}, "structure": {"cell": {"a": 9.169, "b": 11.004, "c": 5.476, "beta": 105.49}, "sites": [["Co", "4e", 0, 0.0704, 0.25], ["Ge", "8f", 0.1526, 0.3711, 0.141], ["F", "8f", 0.1074, 0.3701, 0.4518], ["F", "8f", 0.1188, 0.0658, 0.6206], ["F", "8f", 0.1381, 0.2007, 0.1487]], "relaxed_in": "r²SCAN+U (U = 2.3 eV on Co)", "starting_structure": "a calculated one from the Alexandria database"}, "ground_state": {"method": "r²SCAN+U", "program": "dft", "energy_above_hull_meV_per_atom": 113}, "notes_on_the_results": {"notes": ["By their coarse meshes of k-points, the list's energies can be several meV off.", "The magnetic order is undecided, since the lowest states are too close to rank with confidence. One of them has opposed spins and no net moment, and the values are for another.", "This is the lowest state found from 11 collinear starts. The list's distances and energies, per Co, are from rougher runs with fewer k-points, on the structure relaxed from parallel spins. With the full k-points, and relaxed only where that promised a gain, the best other state lies within 0.1 meV per Co of it. In the rougher runs, an opposed order at 0.0 meV per Co has a gap in r²SCAN+U that is 0.05 eV wider than parallel spins'. The list leaves out further states, from +0.7 up.", "The electrons with a U may settle in several states, and this is the lowest that a search found in this cell."]}}